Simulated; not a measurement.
{"formula": "K4Nb2S11", "space_group": "Pca2_1", "property": "spin–orbit splittings at the band edges", "method": {"name": "r²SCAN with spin–orbit coupling", "program": "dft", "known_error": "In our tests on 11 semiconductors with no atom heavier than tellurium, r²SCAN's split-off energies were typically 5% under the measured ones (in Carrier and Wei, arXiv:cond-mat/0403409), while its gaps are usually too narrow, and its spin splittings have had only one test against measurement (Sakano et al., arXiv:1205.3005)."}, "notes": ["The bands, and so the gap, were made self-consistent with spin–orbit coupling, with no atom moved.", "Coordinates of k are in the reciprocal axes of the conventional cell.", "The remaining notes are on the crystal's structure and ground state.", "The gap in r²SCAN+rVV10 is typically 20 to 30% too narrow, by our tests."], "structure": {"cell": {"a": 13.093, "b": 7.417, "c": 17.83}, "sites": [["K", "4a", 0.038, 0.2102, 0], ["K", "4a", 0.0853, 0.1824, 0.2973], ["K", "4a", 0.2121, 0.8024, 0.1504], ["K", "4a", 0.226, 0.6494, 0.8983], ["Nb", "4a", 0.0635, 0.259, 0.7453], ["Nb", "4a", 0.1211, 0.2046, 0.5562], ["S", "4a", 0.0192, 0.4737, 0.6432], ["S", "4a", 0.0221, 0.0237, 0.6498], ["S", "4a", 0.0478, 0.7609, 1.0016], ["S", "4a", 0.0608, 0.4025, 0.4502], ["S", "4a", 0.0836, 0.7463, 0.309], ["S", "4a", 0.1023, 0.5817, 0.7313], ["S", "4a", 0.1636, 0.0113, 0.8003], ["S", "4a", 0.184, 0.2559, 0.8538], ["S", "4a", 0.1904, 0.9745, 0.493], ["S", "4a", 0.2355, 0.415, 0.0725], ["S", "4a", 0.2473, 0.2347, 0.6604]], "relaxed_in": "r²SCAN+rVV10", "starting_structure": "a measured one from the Crystallography Open Database"}, "values": {"r²SCAN_gap_without_the_coupling_eV": 1.64, "r²SCAN_gap_with_the_coupling_eV": 1.63, "valence_top_at": "zone-boundary point k = (0, 0.5, 0)", "conduction_bottom_at": "near k = (0.33, 0.5, 0)", "valence_spin_splitting_meV": 0, "valence_spin_splitting_coefficient_α_eV_Å": "under 0.05", "conduction_spin_splitting_meV": 5}, "ground_state": {"method": "r²SCAN+rVV10", "program": "dft", "energy_above_hull_meV_per_atom": 0, "magnetic_order": "none"}, "notes_on_the_results": {"notes": ["Without the coupling, neither edge is a threefold level that lies clear of the other bands, so no split-off energy is given.", "Spins at the valence edge: the band's two branches lie within 1 meV of each other. Near the zone-boundary point k = (0, 0.5, 0) they have no splitting that is linear in k, or one with a coefficient under 0.05 eV Å. The fit gives about 0.015, which is too small to be resolved here.", "Spins at the conduction edge: the band's two branches lie 4.8 meV apart. The edge lies 0.080 Å⁻¹ from the zone-boundary point k = (0.5, 0.5, 0), where time reversal makes them meet, and 12 meV lower than the band there. That is more than the splitting, so the edge has been moved by something else, and no linear coefficient describes it. Close to that point the band's branches part by 2αk, with α of 0.27 eV Å along [1 0 0] and next to nothing across it, which doesn't count as the edge's."]}, "run_times": {"this_property": ["r²SCAN single point, 2 runs (68 atoms): 29 s (6 k-points) and 45 s (45 k-points) on 16 vCPUs (AMD EPYC).", "r²SCAN single point with band energies, 2 runs (68 atoms, 6 k-points): 69 s (bands at 31 k-points) and 2.0 min (bands at 29 k-points) on 16 vCPUs.", "r²SCAN+SOC single point with band energies (68 atoms, 6 k-points, with a search for the band edges over many further k-points): 26 min on 16 vCPUs (Intel Xeon).", "Together these used 8.1 vCPU-hours."]}}